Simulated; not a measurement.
{"material": "amorphous SiO₂/largely crystalline HfO₂ with an oxide layer of 50% Al and 50% Zr", "family": "dipole layers between amorphous silica and largely crystalline hafnia", "design": {"dopant": "Al", "codopant": "Zr", "share": 50}, "added_cations_1e14_per_cm2": {"Al": 3.63, "Zr": 3.63}, "method": "Learned potentials made this structure. NEP89 quenched the two films, and PET-MAD relaxed them, and then, with every mass set to 25 u, melted the middle of the stack at 5000 K, held it at 3200 K for 4.5 ps, cooled it to 1400 K in 9 ps and then to 100 K, and relaxed it. r²SCAN at 500 eV (PAW, Γ point, dipole correction) then relaxed it for up to 12 steps, towards 0.12 eV/Å. Atoms tagged 0 stayed where the potentials put them, and those tagged 2 moved as one body. The undoped stacks' and crystalline oxides' values were calculated beforehand in the DFT code, with the same PAW files. A threshold shift is the vacuum step of a blank, which is the same stack with a layer of HfO₂, less this stack's.", "check_against_measurements": "This method missed its check: for six elements, differences between mean shifts were 0.32 V off, where 0.25 was allowed and predicting no change gives 0.44. That supports a large change's direction, and not its size. The other quantities are unchecked. Measured with Al alone, in other stacks: +40 mV for each 10¹⁴/cm² (Suarez-Segovia et al., IEEE Electron Device Letters), and +0.12 V for 0.56 nm of its oxide (Zheng et al., IEEE Transactions on Electron Devices, 2022). No measured shift was compared for Zr.", "limits": "There is no silicon channel, gate metal or fixed charge, and the layer was put at the interface by hand. The potentials have no explicit long-range electrostatics. PET-MAD's energies favour large dipoles more than r²SCAN's do, so it probably exaggerates differences between layers. The slab's free faces can set its gap. The melt's height is fixed by an assumed volume for each oxide, which the added thickness mostly repeats.", "note": "This is one small glass. Its step scatters from glass to glass by 0.6 to 1.2 V, depending on the layer, so only the mean of many is a prediction. A state's shares are as the DFT code divides it among the atoms, and another division would give other shares.", "zero_of_the_shifts": "The blank only adds HfO₂ to HfO₂, which should shift nothing, yet its vacuum step lies 0.26 ± 0.05 V from that of the stack with no layer, for an unknown cause. So the zero of these shifts is unsure by about that much, and those from the blank were mostly more negative than the measured ones.", "threshold_shift_of_all_cells_V": {"mean": 0.092, "standard_error": 0.076, "cells": 128, "mean_from_the_stack_with_no_layer": 0.357}, "r2SCAN": {"vacuum_step_hafnia_less_silica_eV": -1.919, "slab_gap_eV": 4.335, "highest_filled_state_shares": {"O": 0.97, "Si": 0.02, "Hf": 0.0, "Al": 0.01, "Zr": 0.0}, "lowest_empty_state_shares": {"O": 0.4, "Si": 0.0, "Hf": 0.37, "Al": 0.04, "Zr": 0.18}, "threshold_shift_V": 0.568, "largest_force_left_eV_per_angstrom": 0.089, "dopants": {"Al": {"effective_coordination_number": 4.39, "oxygen_bond_angstrom": 1.821, "share_of_its_oxygens_on_Si": 0.39, "share_of_its_oxygens_on_Hf": 0.61}, "Zr": {"effective_coordination_number": 4.63, "oxygen_bond_angstrom": 2.039, "share_of_its_oxygens_on_Si": 0.39, "share_of_its_oxygens_on_Hf": 0.5}}, "Si_O_Si_bridges": 42, "oxygens_on_one_Si": 12, "O_O_bonds": 0}, "structure_from_the_learned_potentials": {"cell_angstrom": [10.5, 10.5, 28.0], "elements": "O O O O Si O O Si O Si O Si O O O O O Si Si O O Si Si Si O Si O O O Si O O O Si Si O O O Si O Si O O Si O Si O O Si O O O O O Si O O O O O O Si O Si Si O O O Si O O Si O O Hf O O O O O Hf O Hf Hf O O O Hf Hf O Hf Hf O O Hf Hf O O O O O O O O O Hf O O Hf Hf O O O O O O O Hf O O O Hf Hf Hf O Hf Hf O O O Hf O O O Hf O O O Hf O Hf O Hf O Al O Al Al O O O O O Zr O O Al Zr O Zr O O O O Zr O", "tags": "1110101011001110101010100111111101010000011100000000000110011100111100011122121222121121222221111111221212212122121121211121112222122112211121221111111111111111111111", "positions_angstrom": [[3.278, 5.262, 11.768], [7.916, 8.364, 9.466], [9.962, 2.073, 11.755], [5.884, 2.443, 5.315], [0.079, 0.81, 10.917], [0.564, 1.267, 5.23], [7.846, 3.495, 11.763], [8.22, 1.629, 8.115], [8.776, 5.979, 9.088], [4.068, 5.128, 10.294], [4.979, 0.571, 7.08], [3.121, 4.092, 7.498], [2.297, 1.601, 17.446], [0.103, 8.47, 9.693], [2.578, 7.053, 13.659], [8.508, 2.124, 5.075], [8.823, 8.254, 11.908], [9.2, 8.319, 5.692], [1.262, 7.768, 8.789], [8.0, 7.351, 5.086], [5.615, 1.152, 9.487], [5.835, 0.018, 8.333], [9.166, 8.817, 10.444], [1.862, 1.843, 8.592], [3.276, 1.653, 5.446], [4.262, 7.752, 8.924], [8.314, 2.107, 9.632], [3.212, 4.879, 8.928], [10.09, 5.966, 11.42], [2.843, 5.493, 13.336], [10.028, 3.946, 9.936], [0.87, 6.178, 8.998], [7.012, 6.582, 7.363], [10.132, 5.557, 9.879], [3.934, 6.487, 5.984], [2.744, 8.107, 9.412], [9.583, 1.3, 7.312], [5.411, 6.386, 5.29], [4.66, 1.943, 6.264], [0.157, 7.94, 5.043], [6.974, 6.236, 5.762], [9.288, 10.407, 10.564], [3.142, 1.975, 9.594], [9.022, 2.985, 10.778], [1.915, 0.639, 7.5], [9.534, 1.0, 5.708], [1.792, 3.168, 7.63], [2.84, 7.321, 5.125], [8.152, 7.243, 8.323], [7.395, 0.229, 7.927], [2.162, 9.77, 5.239], [4.149, 7.168, 7.426], [7.429, 4.682, 5.443], [3.195, 5.057, 6.21], [1.643, 8.293, 5.622], [4.72, 1.601, 11.792], [4.795, 6.579, 9.97], [9.048, 9.944, 5.441], [7.467, 2.858, 7.357], [2.352, 9.071, 17.518], [4.964, 3.758, 10.387], [7.542, 4.163, 13.207], [4.41, 3.12, 7.354], [1.981, 0.748, 5.855], [4.613, 2.143, 10.272], [0.663, 1.436, 9.559], [5.254, 9.066, 8.819], [1.128, 0.134, 11.906], [7.337, 3.072, 5.749], [9.196, 7.953, 7.295], [1.437, 8.235, 7.219], [2.457, 8.1, 14.913], [4.214, 8.78, 19.359], [0.57, 8.837, 19.287], [2.315, 0.678, 22.529], [0.563, 7.076, 22.954], [8.758, 3.914, 14.284], [2.319, 9.924, 20.945], [5.881, 1.183, 17.348], [5.816, 9.932, 20.942], [9.314, 0.679, 22.527], [5.816, 7.405, 21.142], [9.315, 10.095, 18.808], [5.815, 0.682, 22.526], [5.735, 6.458, 17.3], [2.322, 9.616, 14.402], [5.815, 2.155, 21.136], [7.554, 2.24, 17.744], [7.566, 8.518, 21.425], [7.566, 4.636, 22.898], [5.815, 5.931, 22.53], [0.567, 3.264, 21.427], [4.067, 4.635, 22.902], [0.572, 3.604, 19.134], [7.476, 7.502, 17.514], [0.273, 2.267, 17.386], [9.124, 1.011, 17.21], [7.598, 6.058, 18.998], [5.721, 9.005, 17.249], [7.595, 0.798, 19.194], [0.566, 4.634, 22.899], [9.316, 7.4, 21.133], [9.926, 10.052, 14.398], [7.569, 7.078, 22.952], [7.55, 8.763, 19.164], [7.566, 3.268, 21.425], [2.316, 7.397, 21.139], [8.898, 6.153, 16.704], [4.064, 8.516, 21.429], [9.322, 4.976, 18.776], [7.566, 9.886, 22.9], [0.564, 9.884, 22.896], [7.464, 3.521, 19.29], [2.316, 2.147, 21.138], [4.078, 0.798, 19.101], [9.506, 8.625, 17.294], [4.063, 7.077, 22.957], [5.781, 4.99, 18.823], [9.317, 2.15, 21.138], [1.522, 4.661, 13.91], [4.242, 3.496, 19.298], [2.241, 4.998, 18.639], [4.065, 3.268, 21.427], [4.025, 7.606, 17.756], [9.678, 6.706, 14.1], [2.225, 10.423, 18.91], [2.315, 5.928, 22.531], [5.815, 4.683, 20.944], [4.065, 1.827, 22.953], [4.067, 9.885, 22.902], [4.179, 2.307, 17.68], [7.564, 1.829, 22.951], [9.313, 9.928, 20.942], [5.399, 10.305, 14.402], [5.819, 10.231, 18.888], [9.316, 4.677, 20.941], [0.565, 1.825, 22.957], [3.243, 4.088, 17.062], [2.326, 3.343, 15.262], [2.322, 6.613, 17.459], [9.315, 5.93, 22.525], [9.09, 3.585, 17.24], [0.566, 8.513, 21.424], [2.318, 4.676, 20.946], [5.634, 8.954, 15.447], [6.019, 3.807, 17.029], [5.261, 4.035, 15.373], [0.908, 7.796, 17.731], [2.748, 1.885, 13.755], [0.354, 6.221, 18.697], [7.334, 8.269, 15.47], [3.943, 4.841, 14.424], [4.334, 2.505, 15.535], [9.92, 5.055, 15.346], [4.036, 6.022, 19.132], [7.434, 5.741, 12.93], [8.904, 6.629, 12.483], [9.431, 8.413, 15.188], [6.23, 3.435, 13.966], [4.734, 1.498, 13.715], [0.417, 0.874, 18.96], [4.004, 8.016, 15.59], [0.887, 4.243, 16.529], [1.007, 7.791, 15.736], [1.107, 0.537, 13.848], [0.726, 2.007, 15.356]]}, "structure_after_r2SCAN": {"cell_angstrom": [10.5, 10.5, 28.0], "elements": "O O O O Si O O Si O Si O Si O O O O O Si Si O O Si Si Si O Si O O O Si O O O Si Si O O O Si O Si O O Si O Si O O Si O O O O O Si O O O O O O Si O Si Si O O O Si O O Si O O Hf O O O O O Hf O Hf Hf O O O Hf Hf O Hf Hf O O Hf Hf O O O O O O O O O Hf O O Hf Hf O O O O O O O Hf O O O Hf Hf Hf O Hf Hf O O O Hf O O O Hf O O O Hf O Hf O Hf O Al O Al Al O O O O O Zr O O Al Zr O Zr O O O O Zr O", "tags": "1110101011001110101010100111111101010000011100000000000110011100111100011122121222121121222221111111221212212122121121211121112222122112211121221111111111111111111111", "positions_angstrom": [[3.428, 5.346, 11.66], [7.98, 8.347, 9.509], [10.017, 2.14, 11.714], [5.884, 2.443, 5.315], [0.126, 0.858, 10.906], [0.564, 1.267, 5.23], [8.004, 3.7, 11.642], [8.22, 1.629, 8.115], [8.806, 5.97, 9.05], [4.174, 5.158, 10.197], [4.979, 0.571, 7.08], [3.121, 4.092, 7.498], [2.774, 1.934, 17.213], [0.174, 8.508, 9.678], [3.013, 7.314, 13.449], [8.508, 2.124, 5.075], [9.014, 8.338, 11.936], [9.2, 8.319, 5.692], [1.315, 7.782, 8.776], [8.0, 7.351, 5.086], [5.636, 1.177, 9.443], [5.835, 0.018, 8.333], [9.251, 8.851, 10.432], [1.862, 1.843, 8.592], [3.276, 1.653, 5.446], [4.303, 7.762, 8.904], [8.34, 2.122, 9.628], [3.23, 4.907, 8.904], [10.202, 5.98, 11.324], [3.15, 5.726, 13.211], [10.134, 3.952, 9.816], [0.911, 6.2, 8.912], [7.012, 6.582, 7.363], [10.192, 5.563, 9.785], [3.934, 6.487, 5.984], [2.792, 8.096, 9.423], [9.583, 1.3, 7.312], [5.411, 6.386, 5.29], [4.66, 1.943, 6.264], [0.157, 7.94, 5.043], [6.974, 6.236, 5.762], [9.346, 10.44, 10.582], [3.144, 1.989, 9.601], [9.119, 3.041, 10.687], [1.915, 0.639, 7.5], [9.534, 1.0, 5.708], [1.792, 3.168, 7.63], [2.84, 7.321, 5.125], [8.152, 7.243, 8.323], [7.395, 0.229, 7.927], [2.162, 9.77, 5.239], [4.149, 7.168, 7.426], [7.429, 4.682, 5.443], [3.195, 5.057, 6.21], [1.643, 8.293, 5.622], [4.844, 1.678, 11.714], [4.919, 6.589, 9.884], [9.048, 9.944, 5.441], [7.467, 2.858, 7.357], [2.876, 9.383, 17.261], [5.05, 3.784, 10.263], [7.839, 4.313, 13.124], [4.41, 3.12, 7.354], [1.981, 0.748, 5.855], [4.645, 2.187, 10.197], [0.64, 1.464, 9.52], [5.288, 9.067, 8.814], [1.296, 0.278, 11.818], [7.337, 3.072, 5.749], [9.196, 7.953, 7.295], [1.437, 8.235, 7.219], [2.95, 8.405, 14.671], [4.736, 9.072, 19.107], [1.094, 9.142, 19.025], [2.839, 0.997, 22.28], [1.086, 7.396, 22.704], [9.119, 4.053, 14.111], [2.842, 10.244, 20.696], [6.376, 1.461, 17.128], [6.34, 10.251, 20.692], [9.838, 0.998, 22.278], [6.339, 7.724, 20.893], [9.808, 10.383, 18.565], [6.339, 1.001, 22.277], [6.246, 6.732, 17.055], [2.826, 9.926, 14.158], [6.339, 2.474, 20.887], [8.043, 2.521, 17.51], [8.09, 8.838, 21.176], [8.089, 4.956, 22.649], [6.338, 6.251, 22.281], [1.09, 3.584, 21.178], [4.59, 4.955, 22.653], [1.052, 3.905, 18.94], [7.995, 7.766, 17.288], [0.75, 2.55, 17.232], [9.618, 1.29, 17.007], [8.101, 6.356, 18.78], [6.239, 9.273, 16.999], [8.093, 1.093, 18.967], [1.089, 4.954, 22.649], [9.84, 7.719, 20.883], [10.369, 10.309, 14.274], [8.092, 7.398, 22.703], [8.062, 9.062, 18.919], [8.09, 3.588, 21.175], [2.839, 7.717, 20.89], [9.436, 6.401, 16.525], [4.588, 8.836, 21.18], [9.829, 5.287, 18.524], [8.089, 10.206, 22.651], [1.088, 10.203, 22.647], [7.993, 3.821, 19.039], [2.839, 2.467, 20.888], [4.573, 1.081, 18.873], [10.0, 8.896, 17.055], [4.587, 7.396, 22.708], [6.278, 5.286, 18.582], [9.84, 2.47, 20.889], [1.835, 4.954, 13.868], [4.787, 3.789, 19.073], [2.711, 5.308, 18.362], [4.588, 3.587, 21.178], [4.532, 7.891, 17.511], [10.093, 6.811, 13.965], [2.726, 10.717, 18.664], [2.838, 6.247, 22.282], [6.338, 5.002, 20.694], [4.588, 2.147, 22.704], [4.59, 10.205, 22.653], [4.685, 2.584, 17.489], [8.088, 2.148, 22.702], [9.836, 10.247, 20.693], [5.914, 10.556, 14.229], [6.327, 10.51, 18.637], [9.84, 4.996, 20.692], [1.089, 2.145, 22.707], [3.834, 4.425, 16.823], [2.764, 3.59, 15.139], [2.814, 6.923, 17.199], [9.839, 6.25, 22.276], [9.58, 3.868, 16.984], [1.09, 8.833, 21.175], [2.841, 4.996, 20.697], [6.154, 9.17, 15.207], [6.503, 4.067, 16.808], [5.595, 4.299, 15.244], [1.409, 8.102, 17.474], [3.114, 2.172, 13.645], [0.867, 6.533, 18.477], [7.84, 8.474, 15.234], [4.291, 5.059, 14.234], [4.738, 2.723, 15.383], [10.368, 5.153, 15.163], [4.527, 6.316, 18.869], [7.672, 5.897, 12.96], [9.147, 6.712, 12.457], [9.931, 8.606, 14.954], [6.544, 3.585, 13.864], [5.144, 1.708, 13.596], [0.918, 1.159, 18.764], [4.498, 8.285, 15.336], [1.412, 4.532, 16.471], [1.504, 8.114, 15.492], [1.511, 0.823, 13.702], [1.071, 2.359, 15.186]]}, "run_times": ["melt and quench of 2 cells with the learned potential PET-MAD, 64 runs (166 atoms): 2,160 to 4,729 s each on 4 vCPUs (Intel Xeon).", "r²SCAN relaxation, 128 runs (166 atoms): 83 to 837 s each on 16 vCPUs (AMD EPYC, Intel Xeon).", "HSE06 single point, 4 runs (166 atoms): 379 to 714 s each on 16 vCPUs (AMD EPYC, Intel Xeon)."]}